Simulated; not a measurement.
{"formula": "TlRu(HF2)F4", "space_group": "P1", "property": "magnetic ground state among collinear orders", "method": {"name": "r²SCAN", "program": "dft", "known_error": "On insulators without a U in our tests, it told rightly whether a magnet has a net moment or is an antiferromagnet in 124 of 135, missed measured ordered moments by 0.4 μB on average, and gave an order to 9 of 22 that really have none. Its competing phases and elements may have used any of our builds. Put on one zero, their energies agreed within 0.13 meV per atom in nine of ten, but about one magnetic run in fifty ended in another state."}, "notes": ["The moments are spins alone, and a site's is that within a sphere whose radius is about 0.4 of its atom's shortest bond. That holds only a third to three quarters of a 4d or 5d ion's spin.", "A label such as F1 counts that element's sites, in the structure's order.", "The values with spin–orbit coupling rest on a further run, with no atom moved and the spins started along c. All the others leave it out.", "The magnetic orders were compared without spin–orbit coupling, which is strong on Ru, and can change which is lowest."], "caution": "Some of these results are doubtful; see the notes after them.", "values": {"magnetic_order": "antiferromagnetic", "kind_of_order_is_decided_in_this_method": true, "net_moment_μB_per_formula_unit": 0.0, "site_moments_μB": {"Ru": [1.11, -1.11], "F1": [0.13, -0.13], "F2": [0.03, -0.03], "F5": [0.03, -0.03], "F6": [0.15, -0.15]}, "with_spin_orbit": {"sizes_of_spin_moments_μB": {"Ru": 1.1, "F": {"from": 0.01, "to": 0.15}}}, "without_it_on_the_same_k_points": {"sizes_of_spin_moments_μB": {"Ru": 1.11, "F": {"from": 0.01, "to": 0.15}}}, "list_of_orders": [{"order": "the ground state's order (spins opposed in none of the Ru–Ru pairs at 5.03 Å, all at 5.39 Å, none at 5.80 Å and all at 7.26 Å)", "energy_meV_per_magnetic_atom": -1.3}, {"order": "spins opposed in all of the Ru–Ru pairs at 5.03 Å, half at 5.39 Å, none at 5.80 Å and none at 7.26 Å", "energy_meV_per_magnetic_atom": -1.1}, {"order": "spins opposed in all of the Ru–Ru pairs at 5.03 Å, half at 5.39 Å, all at 5.80 Å and none at 7.26 Å", "energy_meV_per_magnetic_atom": -1.1}, {"order": "spins opposed in all of the Ru–Ru pairs at 5.03 Å, half at 5.39 Å, all at 5.80 Å and all at 7.26 Å", "energy_meV_per_magnetic_atom": -0.9}, {"order": "parallel spins", "energy_meV_per_magnetic_atom": 0}]}, "structure": {"cell": {"a": 5.034, "b": 5.39, "c": 5.799, "alpha": 80.77, "beta": 84.54, "gamma": 62.1}, "sites": [["Tl", "1a", 0, 0, 0], ["Ru", "1a", 0.5552, 0.6412, 0.5235], ["H", "1a", 0.5461, 0.1482, 0.5199], ["F", "1a", 0.142, 0.8609, 0.4746], ["F", "1a", 0.468, 0.4925, 0.8326], ["F", "1a", 0.5535, 0.9604, 0.6552], ["F", "1a", 0.55, 0.3243, 0.39], ["F", "1a", 0.631, 0.7946, 0.2121], ["F", "1a", 0.9624, 0.4222, 0.577]], "relaxed_in": "r²SCAN", "starting_structure": "a calculated one from the Alexandria database"}, "ground_state": {"method": "r²SCAN", "program": "dft", "energy_above_hull_meV_per_atom": 22}, "notes_on_the_results": {"notes": ["By their coarse meshes of k-points, the list's energies can be several meV off.", "Spins are parallel out to 5.03 Å, and opposed in all of the Ru–Ru pairs at 5.39 Å and in none at 5.80 Å. The spins form alternating (010) layers, 4.7 Å apart.", "This is the lowest state found from nine collinear starts. The list's distances and energies, per Ru, are from rougher runs with fewer k-points, on the structure relaxed from parallel spins. With the full k-points, and relaxed only where that promised a gain, this state lies 1.3 meV per Ru below parallel spins. Relaxing this order promised next to no gain, so its structure is the one to which the parallel start relaxed. The list leaves out further states, from −0.8 up.", "Without a U, the gap in r²SCAN of a compound with moments on an open d shell can be several times too narrow."]}}